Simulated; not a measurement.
{"formula": "ScCoSn", "space_group": "Pnma", "property": "magnetic moments under pressure", "method": {"name": "r²SCAN, from cells of slightly less and more volume with the shape and atoms relaxed, at 0 K", "program": "dft", "known_error": "In our tests of r²SCAN on three strongly magnetic metals, the net moment's fall with pressure was within 12% of the measured one in two of them, but three times too small in YFe₂, and in 29 crystals whose d ln m/d ln V was 1 or more, another meta-GGA found no magnetic order in half, and typically differed by a factor of two in the rest."}, "notes": ["The values leave out spin–orbit coupling.", "The remaining notes are on the crystal's structure and ground state.", "r²SCAN puts the magnetic metals Cr, Fe and Co too low in energy beside many of their compounds, so one that has been made can seem unstable, most of all where that element is among its competing phases.", "r²SCAN can give a metal moments that are too large, or that the real one lacks, and can choose the wrong order."], "caution": "The crystal's structure or ground state is in some doubt; see the notes after the results.", "structure": {"cell": {"a": 6.895, "b": 4.417, "c": 7.303}, "sites": [["Sc", "4c", 0.0176, 0.25, 0.2228], ["Co", "4c", 0.3485, 0.25, 0.941], ["Sn", "4c", 0.225, 0.25, 0.6035]], "relaxed_in": "r²SCAN", "starting_structure": "a calculated one from the Materials Project"}, "values": {"log_moment_slope_with_log_volume": 1.87, "hydrostatic_bulk_modulus_GPa": 86.6}, "ground_state": {"method": "r²SCAN", "program": "dft", "energy_above_hull_meV_per_atom": 22, "magnetic_order": "antiferromagnetic"}, "notes_on_the_results": {"notes": ["With 2% less and more volume (steps of 0.02 in ln V), and the shape and atoms relaxed, in the same magnetic order, the pressure changes by +1.81 and −1.65 GPa, which is a bulk modulus of 86.6 GPa. Each 1% of volume changes a by 0.45%, b by 0.24% and c by 0.30%.", "The integral of the spin density's size, which is 0.58 μB per atom, changes by −3.87% when squeezed and by +3.59% when stretched, so d ln m/d ln V is 1.87.", "The remaining notes are on the crystal's structure and ground state.", "A non-collinear magnetic order, of which none was calculated, is likely to be lower.", "In its magnetic order, a distortion strains the crystal by up to 0.5% and shifts atoms by up to 0.02 Å, which is averaged out in the structure that is given."]}, "run_times": {"this_property": ["r²SCAN relaxation in a fixed cell, 7 runs (24 atoms, 200 k-points, spin-polarised): from 62 s (1 step) to 2.6 min (5 steps) on 16 vCPUs (AMD EPYC), summing to 12 min."]}}